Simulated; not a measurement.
{"formula": "MgNi2WO6", "space_group": "R3", "property": "magnetic ordering temperature, exchange couplings and magnons", "method": {"name": "r²SCAN+U (U = 2.4 eV on Ni and 3 eV on W) fit to collinear orders' energies, with a classical Monte Carlo", "program": "The DFT code and UppASD 6.0.2", "known_error": "On oxides and fluorides with a U it was mostly too low, and came within a quarter of the measured ordering temperature for 7 of 9 in our first test but only 1 of 11 in a second, where it gave 0.1 to 2 times the measured one, and it was far too high for a ferromagnetic iodide."}, "notes": ["The couplings are from the energies of collinear orders, with the relaxed crystal held. 17 runs were made, in cells of up to 20 atoms. The k-meshes have 49 to 98 points.", "The magnons are from linear spin-wave theory without anisotropy.", "The Curie–Weiss temperature is much rougher than an ordering temperature, and can have the wrong sign where couplings compete.", "A coupling's neighbours are the number of such pairs that an atom of its first site has, on average.", "With the same couplings, quantum spins S would have mean-field and Curie–Weiss temperatures (S + 1)/S times as large as these classical ones.", "With a U the couplings and magnons may still be too strong. Classical spins order too low, which can hide that in the temperature.", "An element's sites are numbered as they come in the structure.", "The values leave out spin–orbit coupling.", "The remaining notes are on the crystal's structure and ground state.", "In our tests on oxides of divalent Mn or Ni, the gap in r²SCAN with a U was mostly too narrow, by up to 1.8 eV.", "r²SCAN+U can choose the wrong magnetic order, or give one to a crystal that really has none."], "structure": {"cell": {"a": 5.095, "c": 13.888}, "sites": [["Mg", "3a", 0, 0, 0], ["Ni", "3a", 0, 0, 0.2076], ["Ni", "3a", 0, 0, 0.7053], ["W", "3a", 0, 0, 0.506], ["O", "9b", 0, 0.3605, 0.7735], ["O", "9b", 0.0053, 0.7096, 0.6011]], "relaxed_in": "r²SCAN+U (U = 2.4 eV on Ni and 3 eV on W)", "starting_structure": "a calculated one from the Alexandria database"}, "values": {"neel_temperature_K": 23, "mean_field_temperature_K": 40, "curie_weiss_temperature_K": -50, "model_keeps_the_order": true, "magnon_bandwidth_meV": 12, "fastest_magnon_speed_km_per_s": 0.9, "slowest_magnon_speed_km_per_s": 0.29, "mean_spins_with_what_they_induce_μB": {"Ni1": 2.0, "Ni2": 2.0}, "chief_couplings": [{"pair": "Ni1–Ni2", "distance_Å": 3.72, "neighbours": 3, "spins": "opposed", "J_meV": -3.05}, {"pair": "Ni1–Ni2", "distance_Å": 3.76, "neighbours": 3, "spins": "parallel", "J_meV": -0.51}, {"pair": "Ni1–Ni2", "distance_Å": 6.31, "neighbours": 3, "spins": "opposed", "J_meV": -0.01}, {"pair": "Ni1–Ni2", "distance_Å": 6.33, "neighbours": 3, "spins": "parallel", "J_meV": -0.07}, {"pair": "Ni1–Ni1", "distance_Å": 5.1, "neighbours": 6, "spins": "parallel", "J_meV": 0.09}, {"pair": "Ni1–Ni1", "distance_Å": 5.48, "neighbours": 6, "spins": "opposed", "J_meV": 0.03}, {"pair": "Ni1–Ni1", "distance_Å": 7.49, "neighbours": 6, "spins": "opposed", "J_meV": 0.01}, {"pair": "Ni2–Ni2", "distance_Å": 5.48, "neighbours": 6, "spins": "opposed", "J_meV": -0.85}, {"pair": "Ni2–Ni2", "distance_Å": 7.49, "neighbours": 6, "spins": "opposed", "J_meV": 0.01}]}, "ground_state": {"method": "r²SCAN+U", "program": "dft", "energy_above_hull_meV_per_atom": 63, "magnetic_order": "antiferromagnetic"}, "notes_on_the_results": {"notes": ["They are fitted to E = −Σ J e·e over pairs of unit vectors, so a positive J favours parallel spins. There are 10 couplings, out to 7.5 Å, which take in those of longer bonds. Of the couplings, 1 is too small to tell from none, and taken as none. The fit has no separate term for 2 bonds within that reach, the shortest at 6.91 Å, so their couplings are either missing or taken in by others. The fit misses the energies by 0.01 meV per spin, where those energies span 12 meV per spin.", "All of one atom's couplings add up to: Ni1 +7.74, Ni2 +12.5 meV. In such a sum each counts as positive where it favours this order. In the model, parallel spins lie 12 meV per spin above this order, with the structure held.", "In the model this order is stable against every small turn, so no spiral, canting or other order lies lower."]}, "run_times": {"this_property": ["r²SCAN+U single point, 7 runs (spin-polarised): from 9 s (10 atoms, 98 k-points) to 21 s (20 atoms, 49 k-points) on 4 vCPUs (AMD EPYC), summing to 2.0 min.", "r²SCAN+U single point, 10 runs (20 atoms, spin-polarised): from 13 s (54 k-points) to 23 s (60 k-points) on 16 vCPUs (AMD EPYC), summing to 2.8 min.", "UppASD, classical Heisenberg Monte Carlo temperature scan with the model's ground state and spin waves (4 spins and 54 couplings per cell, supercells of some thousands of spins): 42 s on 16 vCPUs (AMD EPYC).", "Together these used 63 vCPU-minutes."]}}